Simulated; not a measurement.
{"formula": "V3Co4Ga", "space_group": "P4/mmm", "property": "plasma frequency and Fermi velocity", "method": {"name": "r²SCAN", "program": "The DFT code and BoltzTraP2 26.3.1", "known_error": "In our tests on 28 metals, its plasma frequencies missed the measured ones by 13% in the median and were mostly too high, most of all in the magnets Fe and FeSn, at 1.7 and 2.6 times the measured."}, "notes": ["BoltzTraP2 interpolated the bands from 1305 irreducible k-points. The sums over the Fermi surface are at 300 K, without spin–orbit coupling. The plasma frequency is Drude's, unscreened. All electrons are taken to have one mean free path λ, which isn't calculated. Correlations that make electrons heavier are left out.", "These are the figures of the magnetic order that is given, and can change much with that order.", "The remaining notes are on the crystal's structure and ground state.", "r²SCAN puts the magnetic metals Cr, Fe and Co too low in energy beside many of their compounds, so one that has been made can seem unstable, most of all where that element is among its competing phases.", "r²SCAN can give a metal moments that are too large, or that the real one lacks, and can choose the wrong order."], "values": {"plasma_frequency_eV": 1.91, "rms_fermi_velocity_1e5_m_per_s": 1.95, "resistivity_times_mean_free_path_1e-16_ohm_m2": 27.9, "lowest_plasma_frequency_eV": 1.58, "highest_plasma_frequency_eV": 2.06, "resistivity_times_mean_free_path_along_best_axis_1e-16_ohm_m2": 24.6, "resistivity_times_mean_free_path_along_worst_axis_1e-16_ohm_m2": 37.8, "spin_polarisation_of_current_percent": 95}, "structure": {"cell": {"a": 4.066, "c": 5.753}, "sites": [["V", "1a", 0, 0, 0], ["V", "1b", 0, 0, 0.5], ["V", "1c", 0.5, 0.5, 0], ["Co", "4i", 0, 0.5, 0.2482], ["Ga", "1d", 0.5, 0.5, 0.5]], "relaxed_in": "r²SCAN", "starting_structure": "a calculated one from the Alexandria database"}, "ground_state": {"method": "r²SCAN", "program": "dft", "energy_above_hull_meV_per_atom": 26, "magnetic_order": "ferromagnetic"}, "notes_on_the_results": {"notes": ["The plasma frequency is 2.06 eV in the ab plane and 1.58 along c, with a root mean square of 1.91.", "The resistivity times λ is 24.6 × 10⁻¹⁶ Ω m² in the ab plane and 37.8 along c, with a harmonic mean of 27.9.", "The mean plasma frequency is 1.89 eV for the majority spin and 0.32 eV for the minority spin, which add in squares. In these sums the two spins have 0.43 and 0.01 states per eV and atom, with root-mean-square velocities of 1.94 and 2.54 × 10⁵ m/s. With one relaxation time, the current's spin polarisation is 95%, in favour of the majority spin."]}, "run_times": {"this_property": ["r²SCAN single point with band energies, 9 runs (8 atoms, 864 k-points, spin-polarised): from 12 s (bands at 205 k-points) to 49 s (bands at 435 k-points) on 16 vCPUs, summing to 3.8 min.", "BoltzTraP2, band interpolation and Boltzmann transport, 4 runs (8 atoms, 15 bands): from 6 s (90 irreducible k-points) to 14 s (1,305 irreducible k-points) on 4 vCPUs (Intel Xeon), summing to 36 s.", "Together these used 63 vCPU-minutes."]}}